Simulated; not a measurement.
{"formula": "AgInSe2", "space_group": "R3m", "property": "band gap", "method": {"name": "HSE06, without phonons or spin–orbit coupling, but for the values that name the coupling", "program": "dft", "known_error": "In our tests HSE06 closed several narrow gaps, of up to 0.3 eV, and an optical one of 0.75 eV. A zero can also be false where the real crystal has a lower symmetry."}, "notes": ["The calculation keeps the crystal's symmetry, so it could miss a gap that needs orbitals or charges to order, or atoms to pair.", "The change that spin–orbit coupling makes to the gap is from HSE06 made self-consistent with it.", "The remaining notes are on the crystal's structure and ground state.", "r²SCAN+rVV10 puts Cu's and Ag's filled d levels too high, so such a compound's gap is typically 0.6 to 1.1 eV too narrow, and can close."], "structure": {"cell": {"a": 4.316, "c": 20.672}, "sites": [["Ag", "3a", 0, 0, 0], ["In", "3a", 0, 0, 0.4814], ["Se", "3a", 0, 0, 0.36], ["Se", "3a", 0, 0, 0.8666]], "relaxed_in": "r²SCAN+rVV10", "starting_structure": "a calculated one from the Alexandria database"}, "values": {"band_gap_eV": 0.0, "band_gap_with_spin_orbit_eV": 0.0}, "measured": ["Measured on AgInSe2 (chalcopyrite, I-42d): band gap 1.24 eV.", "Measured on AgInSe2 (I-42d): band gap 1.22 eV (single crystal, 295 K, optical absorption edge)."], "ground_state": {"method": "r²SCAN+rVV10", "program": "dft", "energy_above_hull_meV_per_atom": 84, "band_gap_eV": 0.0, "magnetic_order": "none"}, "notes_on_the_results": {"notes": ["The valence and conduction bands overlap, by at least 0.03 eV.", "With the coupling, the bands touch or nearly do, so any gap is under 0.05 eV.", "The remaining notes are on the crystal's structure and ground state.", "The crystal lies 84 meV per atom above another structure of this formula, a measured one (COD 1509409) in space group I-42d."]}, "run_times": {"this_property": ["HSE06 single point with band energies (4 atoms, 196 k-points, bands at 5 k-points): 89 s on 16 vCPUs (AMD EPYC).", "HSE06 single point (4 atoms, 196 k-points): 28 s on 16 vCPUs (AMD EPYC).", "r²SCAN+SOC single point with band energies (4 atoms, 256 k-points, with a search for the band edges over many further k-points): 10 s on 16 vCPUs (AMD EPYC).", "HSE06+SOC single point with band energies (4 atoms, 196 k-points, bands at 1 k-point): 4.0 min on 16 vCPUs (AMD EPYC).", "r²SCAN single point, 2 runs (4 atoms): 6 s (108 k-points) and 27 s (2,048 k-points) on 4 vCPUs (AMD EPYC).", "r²SCAN single point with band energies, 3 runs (4 atoms, 500 k-points): from 8 s (bands at 11 k-points) to 20 s (bands at 213 k-points) on 4 vCPUs (AMD EPYC), summing to 37 s.", "r²SCAN single point with band energies (4 atoms, 500 k-points, bands at 663 k-points): 13 s on 16 vCPUs (AMD EPYC).", "Together these used 1.8 vCPU-hours."]}}